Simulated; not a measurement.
{"series": "cyclo[C(CH2CH3)(SiCl)CHCHCHCH]* → cyclo[C(CH2CH3)(Si)CHCHCHCH]* + Cl*, on the clean faces of conductors", "what_changes": "the face", "about": "These values are gathered from the members' own records, and the series may have further members that aren't given here. A pair of members is compared in the methods that have both. The methods disagree on it if two put it in opposite orders, each by more than any stated margin, and it's otherwise too close to tell if one is within that margin. Signs are counted likewise. A percentage is null where the mean size is within the margin. Agreement between methods doesn't show that they're right.", "quantities": [{"quantity": "the reaction's energy, in eV", "methods_and_checks": ["Plane-wave PAW DFT. rev-vdW-DF2 made the structures and vibrations, from starts that learned potentials proposed, and r²SCAN+rVV10, optB88-vdW and RPBE are single points on those structures. optB88-vdW is close kin to rev-vdW-DF2, so their agreement shows little, and RPBE has no dispersion, so it binds large fragments too weakly. A star marks what is adsorbed. Each fragment is alone in its cell on a clean face, where a film that grows is crowded and rough. Energies are electronic, with no zero-point energy unless they say so. Against 9 binding energies of H, O and small molecules on Ru, Rh and Ir, derived from measurements, the mean absolute error was 0.33 eV (29% of the mean size) in rev-vdW-DF2, 0.49 (43%) in r²SCAN+rVV10, 0.33 (29%) in optB88-vdW and 0.29 (25%) in RPBE. In rev-vdW-DF2, all of them were too strong. RPBE's error is mostly that of NH₃ and two alkanes, which it binds too weakly or not at all. In rev-vdW-DF2, 7 differences between them of over 0.2 eV (0.61 on average) were 25% off, and 100% had the right sign. So rev-vdW-DF2 missed our pass mark (0.2 eV and 25%, with differences under 50% off and 85% right in sign). Trends between faces are barely tested. No measured case had a halogen, a precursor or a large ligand, or was on Mo or a compound."], "members": [{"member": "CoSi₂(110)", "rev-vdW-DF2": 0.07, "r²SCAN+rVV10": -0.03, "optB88-vdW": 0.26, "RPBE": -0.17}, {"member": "CoSi₂(111)", "rev-vdW-DF2": 0.01, "r²SCAN+rVV10": -0.13, "optB88-vdW": 0.14, "RPBE": -0.51}, {"member": "CsCl-type RuSi(110)", "rev-vdW-DF2": 0.69, "r²SCAN+rVV10": 0.77, "optB88-vdW": 0.74, "RPBE": 0.85}, {"member": "IrSi(011)", "rev-vdW-DF2": 0.06, "r²SCAN+rVV10": 0.15, "optB88-vdW": -0.01, "RPBE": -0.34}, {"member": "NiSi(010)", "rev-vdW-DF2": -0.03, "r²SCAN+rVV10": -0.1, "optB88-vdW": 0.04, "RPBE": 0.03}, {"member": "NiSi(111)", "note": "cyclo[C(CH2CH3)(SiCl)CHCHCHCH]* moves an atom of the slab by 1.14 Å, so it doesn't simply lie on the face as that was cut.", "rev-vdW-DF2": -0.47, "r²SCAN+rVV10": -0.63, "optB88-vdW": -0.41, "RPBE": -0.35}, {"member": "NiSi₂(111)", "rev-vdW-DF2": -0.08, "r²SCAN+rVV10": -0.11, "optB88-vdW": -0.1, "RPBE": -0.04}, {"member": "δ-Ni₂Si(100)", "rev-vdW-DF2": -0.54, "r²SCAN+rVV10": -0.7, "optB88-vdW": -0.43, "RPBE": -0.46}]}, {"quantity": "the barrier, as the rise from the reactants to the highest of them, the top and the products, in eV"}]}